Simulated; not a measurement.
{"formula": "KSr2TiCl8", "space_group": "P2/m", "property": "refractive index and optical absorption", "method": {"name": "r²SCAN+U+rVV10 by independent particles, moved to HSE06's gap, without excitons, local fields, phonons or spin–orbit coupling", "program": "dft", "known_error": "We have no test on magnets, and in our tests on 54 other crystals with direct gaps over 1.2 eV, it missed the refractive index measured below the gap by 3% on average."}, "notes": ["In a magnet one shift for all transitions is crude, and those within an ion's own shell, which colour many such crystals, are missing.", "The onsets share the error of HSE06's gap. In our tests on 44 magnetic insulators of 3d metals, HSE06 missed the measured gap, mostly an edge of absorption, by 0.7 eV on average, and was usually too wide.", "Coordinates of k are in the reciprocal axes of the conventional cell.", "The remaining notes are on the crystal's structure and ground state.", "In our tests on five chlorides and bromides, the gap in r²SCAN with a U was up to 1.5 eV too narrow.", "r²SCAN+U+rVV10 can choose the wrong magnetic order, or give one to a crystal that really has none.", "A U can give moments to a compound with one d electron that really has none, as it does the metal SrVO₃, and VO₂, whose ions really pair."], "caution": "The crystal's structure or ground state is in some doubt; see the notes after the results.", "values": {"refractive_index_at_long_wavelengths": 1.69, "electronic_permittivity": 2.84, "refractive_index_at_589_nm": 1.72, "refractive_index_at_589_nm_by_polarisation": {"at 28° from c": 1.69, "at 28° from a": 1.72, "along b": 1.73}, "birefringence_at_long_wavelengths": 0.039, "birefringence_at_589_nm": 0.043, "abbe_number": 32, "onset_of_direct_absorption_at_1_per_μm_eV": 4.47, "onset_above_band_gap_eV": 1.68, "onset_of_direct_absorption_at_10_per_μm_eV": 4.91, "direct_absorption_at_589_nm_per_μm": 0, "efficiency_of_an_ideal_solar_cell_0.5_μm_thick_by_direct_absorption_percent": 0.0}, "structure": {"cell": {"a": 6.259, "b": 8.712, "c": 6.471, "beta": 89.8}, "sites": [["K", "1a", 0, 0, 0], ["Sr", "2l", 0.5, 0.2554, 0.5], ["Ti", "1b", 0, 0.5, 0], ["Cl", "2m", 0.2554, 0, 0.624], ["Cl", "2n", 0.2293, 0.5, 0.6804], ["Cl", "4o", 0.2282, 0.3017, 0.1423]], "relaxed_in": "r²SCAN+U+rVV10 (U = 1.4 eV on Ti)", "starting_structure": "a calculated one from the Alexandria database"}, "ground_state": {"method": "r²SCAN+U+rVV10", "program": "dft", "energy_above_hull_meV_per_atom": 83, "magnetic_order": "ferromagnetic", "kind_of_order_is_decided_in_this_method": false}, "notes_on_the_results": {"notes": ["Every transition is moved up by 1.03 eV, which makes the least direct gap 2.80 eV, as in HSE06. That is also its band gap, to within 0.02 eV.", "The transition across r²SCAN+U+rVV10's least direct gap, at the zone-boundary point k = (0, 0.5, 0), is forbidden or nearly so: its Kane energy 2|p|²/m is under 0.01 eV. No transition at that point up to 3.0 eV higher has a mean Kane energy of 1 eV.", "Direct absorption that is under 1 per μm, but can still matter in a thick piece, begins at the least direct gap of 2.80 eV.", "Some polarisation reaches 1 per μm at 4.44 eV, and at 4.57 eV all of them do, a spread of 0.13 eV. The first polarisation lies at 36° from a and the last along b, 90° apart.", "Up to 10 eV, the mean ε₂, smoothed by 0.1 eV, has peaks of 1.1 at 5.3 eV, 1.3 at 6.8 eV and 2.7 at 8.1 eV.", "Sunlight (AM1.5G) offers 3.2 mA/cm² above the band gap of 2.78 eV, of which a film 500 nm thick on a mirror, with no reflection at its front, absorbs 0.0. With only the radiative loss of a perfect absorber with that gap, a film's efficiency would be 0.0%.", "The remaining notes are on the crystal's structure and ground state.", "The magnetic order is undecided, since the lowest states are too close to rank with confidence.", "The gap depends on the order: in r²SCAN+U+rVV10 and on the same k-points, another state, with opposed spins and no net moment, has a gap that is 0.15 eV wider."]}, "run_times": {"this_property": ["HSE06 single point with band energies (12 atoms, 24 k-points, bands at 4 k-points, spin-polarised): 27 s on 16 vCPUs (Intel Xeon).", "r²SCAN+U+rVV10 single point with independent-particle optics (12 atoms, 120 k-points, 60-point k-mesh for the optics, 127 bands, k·p interpolation between the k-points, spin-polarised): 91 s on 16 vCPUs (Intel Xeon).", "r²SCAN+U+rVV10 single point with independent-particle optics (12 atoms, 120 k-points, 1 k-point for the optics, 38 empty bands, spin-polarised): 45 s on 16 vCPUs (Intel Xeon).", "Together these used 43 vCPU-minutes."]}}